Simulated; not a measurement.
{"formula": "SrB2S4", "space_group": "P2_1/c", "property": "Raman spectrum", "method": {"name": "harmonic modes at Γ, from force constants, Born charges and Raman tensors by perturbation theory in r²SCAN, with Placzek's formula for a powder's areas at 532 nm and 300 K, off resonance", "program": "The DFT code, with our own scripts for the modes, their symmetries and their areas", "known_error": "In our tests on 40 insulators, half of 110 measured Raman lines were met within 1.4%, and nine in ten within 7%; the line of largest area was the one that is measured strongest in 8 of 10 crystals (whose spectra we took from memory), and no efficiency was set against a measured one."}, "notes": ["Strongest means of largest area. Widths aren't calculated, and a narrow line may stand taller.", "Only a few kinds of bond are examined in naming a mode's motion, so it may also stretch others.", "The remaining notes are on the crystal's structure and ground state.", "The gap in r²SCAN is typically 20 to 30% too narrow, by our tests."], "structure": {"cell": {"a": 6.512, "b": 14.204, "c": 6.12, "beta": 109.98}, "sites": [["Sr", "4e", 0.1889, 0.1032, 0.3043], ["B", "4e", 0.2709, 0.7278, 0.8202], ["B", "4e", 0.4657, 0.5839, 0.5689], ["S", "4e", 0.0857, 0.7389, 0.0062], ["S", "4e", 0.2673, 0.0075, 0.8563], ["S", "4e", 0.3708, 0.5998, 0.8301], ["S", "4e", 0.4724, 0.1957, 0.0609]], "relaxed_in": "r²SCAN", "starting_structure": "a measured one from the Crystallography Open Database"}, "values": {"lines_allowed_by_symmetry": 42, "strongest_line_cm-1": 397, "strongest_line_percent_of_area": 17, "strongest_line_efficiency_1e-9_per_cm_per_sr": 110, "total_efficiency_1e-9_per_cm_per_sr": 640, "lines": [{"frequency_cm-1": 48, "symmetry": "Ag", "area_percent_of_strongest": null, "kinetic_energy_and_motion": "S 48%, Sr 45%"}, {"frequency_cm-1": 62, "symmetry": "Ag", "area_percent_of_strongest": 48, "kinetic_energy_and_motion": "Sr 64%, S 32%"}, {"frequency_cm-1": 72, "symmetry": "Bg", "area_percent_of_strongest": 10, "kinetic_energy_and_motion": "Sr 78%, S 20%"}, {"frequency_cm-1": 85, "symmetry": "Bg", "area_percent_of_strongest": 5, "kinetic_energy_and_motion": "Sr 97%"}, {"frequency_cm-1": 91, "symmetry": "Ag", "area_percent_of_strongest": 8, "kinetic_energy_and_motion": "Sr 90%"}, {"frequency_cm-1": 103, "symmetry": "Bg", "area_percent_of_strongest": 1, "kinetic_energy_and_motion": "Sr 82%, S 17%"}, {"frequency_cm-1": 125, "symmetry": "Ag", "area_percent_of_strongest": 33, "kinetic_energy_and_motion": "S 63%, Sr 25%"}, {"frequency_cm-1": 129, "symmetry": "Ag", "area_percent_of_strongest": 15, "kinetic_energy_and_motion": "S 53%, Sr 44%"}, {"frequency_cm-1": 140, "symmetry": "Bg", "area_percent_of_strongest": 12, "kinetic_energy_and_motion": "S 77%, Sr 16%"}, {"frequency_cm-1": 149, "symmetry": "Bg", "area_percent_of_strongest": 12, "kinetic_energy_and_motion": "S 85%"}, {"frequency_cm-1": 162, "symmetry": "Ag", "area_percent_of_strongest": 29, "kinetic_energy_and_motion": "S 74%, Sr 23%"}, {"frequency_cm-1": 166, "symmetry": "Bg", "area_percent_of_strongest": 9, "kinetic_energy_and_motion": "S 85%"}, {"frequency_cm-1": 191, "symmetry": "Bg", "area_percent_of_strongest": 1, "kinetic_energy_and_motion": "S 89%"}, {"frequency_cm-1": 198, "symmetry": "Ag", "area_percent_of_strongest": 14, "kinetic_energy_and_motion": "S 97%"}, {"frequency_cm-1": 232, "symmetry": "Ag", "area_percent_of_strongest": 6, "kinetic_energy_and_motion": "S 93%"}, {"frequency_cm-1": 239, "symmetry": "Bg", "area_percent_of_strongest": 30, "kinetic_energy_and_motion": "S 91%"}, {"frequency_cm-1": 240, "symmetry": "Ag", "area_percent_of_strongest": 15, "kinetic_energy_and_motion": "S 89%"}, {"frequency_cm-1": 255, "symmetry": "Bg", "area_percent_of_strongest": 2, "kinetic_energy_and_motion": "S 89%"}, {"frequency_cm-1": 258, "symmetry": "Ag", "area_percent_of_strongest": "<1", "kinetic_energy_and_motion": "S 83%, B 17%"}, {"frequency_cm-1": 280, "symmetry": "Ag", "area_percent_of_strongest": 14, "kinetic_energy_and_motion": "S 94%"}, {"frequency_cm-1": 291, "symmetry": "Bg", "area_percent_of_strongest": 4, "kinetic_energy_and_motion": "S 91%"}, {"frequency_cm-1": 312, "symmetry": "Bg", "area_percent_of_strongest": 1, "kinetic_energy_and_motion": "S 91%"}, {"frequency_cm-1": 313, "symmetry": "Ag", "area_percent_of_strongest": 18, "kinetic_energy_and_motion": "S 90%"}, {"frequency_cm-1": 318, "symmetry": "Bg", "area_percent_of_strongest": 3, "kinetic_energy_and_motion": "S 95%"}, {"frequency_cm-1": 339, "symmetry": "Ag", "area_percent_of_strongest": 43, "kinetic_energy_and_motion": "S 94%"}, {"frequency_cm-1": 383, "symmetry": "Bg", "area_percent_of_strongest": 7, "kinetic_energy_and_motion": "S 96%"}, {"frequency_cm-1": 397, "symmetry": "Ag", "area_percent_of_strongest": 100, "kinetic_energy_and_motion": "S 97%"}, {"frequency_cm-1": 410, "symmetry": "Bg", "area_percent_of_strongest": 10, "kinetic_energy_and_motion": "S 95%"}, {"frequency_cm-1": 431, "symmetry": "Ag", "area_percent_of_strongest": 3, "kinetic_energy_and_motion": "S 98%"}, {"frequency_cm-1": 433, "symmetry": "Bg", "area_percent_of_strongest": 2, "kinetic_energy_and_motion": "S 98%"}, {"frequency_cm-1": 514, "symmetry": "Bg", "area_percent_of_strongest": 28, "kinetic_energy_and_motion": "B 88%; stretches B–S"}, {"frequency_cm-1": 516, "symmetry": "Ag", "area_percent_of_strongest": 21, "kinetic_energy_and_motion": "B 88%; stretches B–S"}, {"frequency_cm-1": 610, "symmetry": "Ag", "area_percent_of_strongest": 16, "kinetic_energy_and_motion": "B 81%, S 19%; stretches B–S"}, {"frequency_cm-1": 627, "symmetry": "Bg", "area_percent_of_strongest": "<1", "kinetic_energy_and_motion": "B 80%, S 20%; stretches B–S"}, {"frequency_cm-1": 650, "symmetry": "Ag", "area_percent_of_strongest": 3, "kinetic_energy_and_motion": "B 81%, S 19%; stretches B–S"}, {"frequency_cm-1": 666, "symmetry": "Bg", "area_percent_of_strongest": 21, "kinetic_energy_and_motion": "B 83%, S 17%; stretches B–S"}, {"frequency_cm-1": 676, "symmetry": "Bg", "area_percent_of_strongest": 7, "kinetic_energy_and_motion": "B 91%; stretches B–S"}, {"frequency_cm-1": 677, "symmetry": "Ag", "area_percent_of_strongest": 17, "kinetic_energy_and_motion": "B 91%; stretches B–S"}, {"frequency_cm-1": 708, "symmetry": "Bg", "area_percent_of_strongest": "<1", "kinetic_energy_and_motion": "B 95%; stretches B–S"}, {"frequency_cm-1": 746, "symmetry": "Ag", "area_percent_of_strongest": 15, "kinetic_energy_and_motion": "B 86%; stretches B–S"}, {"frequency_cm-1": 759, "symmetry": "Bg", "area_percent_of_strongest": 2, "kinetic_energy_and_motion": "B 85%, S 15%; stretches B–S"}, {"frequency_cm-1": 775, "symmetry": "Ag", "area_percent_of_strongest": 12, "kinetic_energy_and_motion": "B 88%; stretches B–S"}], "optical_modes_by_where_symmetry_allows_them": {"Raman": "21Ag + 21Bg", "infrared": "20Au + 19Bu"}, "mean_electronic_permittivity": 4.84}, "ground_state": {"method": "r²SCAN", "program": "dft", "energy_above_hull_meV_per_atom": 0, "magnetic_order": "none"}, "notes_on_the_results": {"notes": ["Its lines under 50 cm⁻¹ aren't counted among the strongest, in the shares or in the efficiencies. They lie close to the laser's own line, and their areas go nearly as the inverse square of an unsure frequency. As calculated, and in percent of the strongest line above 50 cm⁻¹, the area is 15 at 48 cm⁻¹.", "In the vibration at 397 cm⁻¹, with the largest move of an atom taken as 0.1 Å, the first-order changes of length include 0.00 to +0.13 Å for B–S (1.88 to 1.97 Å long, and changing most at 1.97) and −0.07 to 0.00 Å for Sr–S (2.97 to 3.51 Å long, and changing most at 3.04).", "For the three strongest lines above 50 cm⁻¹, the sites with at least 15% of the kinetic energy are: S4 (36%), S2 (26%) and S3 (24%) in the Ag line at 397 cm⁻¹; Sr (64%) in the Ag line at 62 cm⁻¹; S2 (62%) and S3 (17%) in the Ag line at 339 cm⁻¹. An element's sites are numbered in the structure's order.", "A separate calculation of its harmonic spectrum, by frozen waves, found no imaginary mode at its own wavevectors."]}, "run_times": {"this_property": ["r²SCAN DFPT Γ-point phonons, permittivity and Born charges with their ground state (28 atoms, 20 k-points, 80-point k-mesh for the density and further k-points of its own for the field's response): 2.5 min on 16 vCPUs (AMD EPYC).", "r²SCAN DFPT Raman tensors and χ⁽²⁾ with their ground state (28 atoms, 18 k-points, 108-point k-mesh for the density and further k-points of its own for the field's response): 5.4 min on 16 vCPUs (AMD EPYC).", "Together these used 2.1 vCPU-hours."]}}